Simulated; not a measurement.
{"material": "amorphous Ge₄₇S₃₂Se₂₁", "nominal_atomic_percent": {"Ge": 47.0, "S": 32.0, "Se": 21.0}, "how_its_cells_were_made": "A learned potential (a NEP) cooled 6 melts of about 100 atoms (starting temperature 1200 K) at 0.7 K/ps, under 0.3 GPa, and another, PET-MAD, annealed them. VASP, in r²SCAN+rVV10 without spin, then relaxed each glass's atoms and volume at 0 K. The melts were cooled under a load, which was chosen to bring six trial glasses near their measured densities. So fast a quench leaves more disorder than a real glass has, and the composition may really crystallise or unmix.", "cell": "Number 6 of 6. One cell's values scatter about the glass's.", "atoms_in_the_cell": {"Ge": 47, "S": 32, "Se": 21}, "structure": {"method": "A learned potential's quench, last relaxed in r²SCAN+rVV10 by our DFT code.", "cubic_cell_side_angstrom": 13.673, "positions_angstrom": {"Ge": [[3.01, 3.45, 8.05], [7.84, 10.27, 4.49], [11.01, 12.94, 10.17], [1.09, 0.33, 9.56], [5.92, 7.56, 6.15], [12.43, 5.83, 8.4], [1.48, 2.11, 0.2], [7.73, 2.77, 1.03], [3.99, 7.61, 11.36], [1.06, 11.85, 0.81], [7.73, 4.57, 5.58], [3.15, 13.11, 2.69], [8.23, 13.32, 6.37], [3.91, 2.48, 0.97], [0.77, 9.08, 3.68], [3.45, 0.4, 6.09], [10.7, 10.06, 4.12], [9.41, 13.11, 2.63], [1.26, 5.11, 1.56], [11.93, 3.85, 11.15], [11.26, 6.2, 2.5], [13.6, 7.6, 6.9], [2.32, 3.26, 4.46], [0.94, 9.04, 10.97], [5.59, 4.19, 10.96], [4.52, 4.88, 1.19], [8.65, 4.75, 12.81], [10.88, 9.41, 10.88], [8.05, 4.8, 8.93], [13.5, 12.24, 4.57], [10.98, 0.79, 13.19], [3.63, 10.74, 3.68], [12.41, 3.49, 7.67], [3.55, 7.69, 8.83], [10.11, 6.13, 9.43], [7.39, 7.33, 1.45], [5.14, 5.86, 12.65], [3.81, 10.75, 10.39], [3.85, 2.65, 10.16], [6.16, 12.99, 2.89], [10.21, 4.54, 4.89], [10.8, 11.39, 7.49], [6.83, 11.63, 9.77], [8.86, 12.24, 11.24], [3.15, 5.77, 7.32], [0.89, 2.25, 7.86], [4.76, 0.5, 9.49]], "S": [[10.44, 4.15, 2.62], [3.07, 13.15, 8.35], [1.26, 1.36, 5.75], [5.0, 8.97, 7.66], [1.6, 11.06, 11.43], [10.26, 12.46, 4.55], [4.97, 9.47, 11.99], [11.93, 10.91, 9.51], [2.14, 1.7, 11.27], [11.85, 10.0, 6.23], [3.13, 12.94, 0.46], [11.32, 0.01, 1.59], [1.92, 7.48, 12.19], [0.72, 3.23, 2.63], [11.02, 2.7, 9.5], [12.46, 13.57, 11.76], [0.88, 13.39, 2.75], [1.44, 8.69, 8.71], [1.66, 4.39, 13.17], [7.75, 3.46, 10.93], [5.82, 1.91, 13.62], [8.62, 11.18, 7.48], [4.5, 2.39, 6.75], [1.29, 5.92, 6.1], [4.68, 5.78, 5.69], [10.53, 5.67, 11.64], [3.08, 6.11, 2.41], [12.61, 8.22, 11.58], [2.19, 9.94, 1.95], [8.21, 3.22, 7.44], [12.7, 10.56, 2.95], [5.96, 5.59, 9.19]], "Se": [[9.28, 8.36, 9.51], [11.83, 3.03, 13.38], [11.32, 0.02, 7.9], [11.41, 6.72, 4.82], [0.09, 5.08, 10.31], [8.02, 11.26, 1.98], [5.02, 12.74, 11.4], [9.91, 10.58, 12.66], [6.23, 12.18, 5.27], [7.89, 1.19, 3.24], [4.13, 1.72, 3.3], [11.64, 2.73, 5.58], [1.83, 10.84, 5.38], [7.33, 6.87, 12.53], [9.86, 7.62, 1.24], [6.15, 8.47, 3.97], [6.72, 4.9, 2.23], [7.0, 0.24, 8.75], [13.24, 6.76, 1.29], [8.11, 6.8, 6.72], [8.7, 0.51, 12.67]]}}, "density": {"method": "The volume that VASP's r²SCAN+rVV10 gave after the learned potential's quench.", "known_error": "It was about 4% under the measured density in 32 chalcogenide glasses and films.", "g_per_cm3": 3.96}, "thermal_conductivity": {"method": "Calculated by the harmonic theory of Allen and Feldman, in r²SCAN+rVV10 without spin, by our plane-wave PAW DFT code. That relaxed the cell's atoms again at its volume, to 0.003 eV/Å, and found its force constants by perturbation theory, at 300 eV and Γ. They were interpolated to 4×4×4 wavevectors, with the long-ranged forces of the Born charges. A mode's diffusivity sums its couplings to the others by the heat flux, and we gave that sum's delta function a Gaussian's standard deviation of 0.51 meV, which is four spacings of the lower half of the modes. The modes have Bose–Einstein statistics, and the structure is frozen at every temperature. Anharmonicity, the long free paths of sound waves, any electrons' heat and a film's interfaces are left out.", "known_error": "It usually reads low, and it failed its check on changes. For about 35 chalcogenide glasses and films at room temperature, it gave a median of about 0.75 of the measured value, and 0.6 to 1.15 for eight in ten. Most bulk selenides read about 0.7, as did Ge₂Sb₂Te₅, the best-measured film, while one laboratory's films and two Te-rich glasses mostly read high. It followed the changes among bulk Ge–Ga–Se glasses, but among like tellurides it did worse than assuming none. Other temperatures are unchecked, and many such glasses soften or crystallise below 600 K.", "at_300_k_w_per_m_k": 0.199, "along_x_y_and_z_at_300_k_w_per_m_k": [0.232, 0.177, 0.188], "by_temperature_w_per_m_k": {"100 K": 0.169, "150 K": 0.185, "200 K": 0.193, "250 K": 0.197, "300 K": 0.199, "400 K": 0.202, "500 K": 0.203, "600 K": 0.203}}, "dielectric_response": {"method": "Perturbation theory in r²SCAN+rVV10 by our DFT code, on one shifted k-point, with the ions' part from the harmonic modes at Γ. One soft mode can dominate that part in a cell.", "known_error": "These weren't checked against measurements, and defect levels in a quenched cell's gap can inflate them. In 99 chalcogenide cells the electronic constant was a median 6% above that of a method in VASP, and the static one 9%.", "electronic_dielectric_constant": 8.52, "static_dielectric_constant": 16.6, "mean_born_charges_e": {"Ge": 2.06, "S": -1.89, "Se": -1.73}}, "run_times": ["r²SCAN+rVV10 relaxation, perturbation theory with a field and Allen–Feldman sums in our DFT code (100 atoms): 719 s on 16 vCPUs (AMD EPYC)."]}